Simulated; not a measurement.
{"formula": "Zr2Fe3Si", "space_group": "P6_3/mmc", "property": "magnetic ground state among collinear orders", "method": {"name": "r²SCAN", "program": "dft", "known_error": "On metals of V to Ni other than oxides and halides in our tests, it told rightly whether a magnet has a net moment or is an antiferromagnet in 82 of 96, made strong magnets' net moments 14% too large on average, and gave moments to 13 of 22 that have no magnetic order."}, "notes": ["The moments are spins alone, and a site's is that within a sphere whose radius is about 0.4 of its atom's shortest bond.", "The polarisation is averaged over about 0.1 eV.", "Moments that are too large can reverse the polarisation's sign, as they do in iron.", "In our tests r²SCAN made most magnetic metals' net moments too large, a few by over half. A weak moment can be several times too large, and even a large one may not be real."], "caution": "Some of these results are doubtful; see the notes after them.", "values": {"magnetic_order": "ferrimagnetic", "kind_of_order_is_decided_in_this_method": true, "net_moment_μB_per_formula_unit": 4.43, "magnetisation_T": 0.59, "site_moments_μB": {"Zr": -0.59, "Fe": 2.23}, "spin_polarisation_at_fermi_level_percent": 31, "list_of_orders": [{"order": "parallel spins on Fe with Zr opposed", "energy_meV_per_magnetic_atom": 0}, {"order": "spins opposed in none of the Fe–Fe pairs at 2.45 Å, none at 2.53 Å and half at 4.34 Å", "energy_meV_per_magnetic_atom": 9.8}, {"order": "spins opposed in none of the Fe–Fe pairs at 2.45 Å, none at 2.53 Å and all at 4.34 Å", "energy_meV_per_magnetic_atom": 21}, {"order": "spins opposed in none of the Fe–Fe pairs at 2.45 Å, 2/3 at 2.53 Å and 2/3 at 4.34 Å", "energy_meV_per_magnetic_atom": 134}]}, "structure": {"cell": {"a": 4.982, "c": 8.166}, "sites": [["Zr", "4f", "1/3", "2/3", 0.0631], ["Fe", "6h", 0.8307, 0.6614, 0.25], ["Si", "2a", 0, 0, 0]], "relaxed_in": "r²SCAN", "starting_structure": "a calculated one from the Materials Project"}, "ground_state": {"method": "r²SCAN", "program": "dft", "energy_above_hull_meV_per_atom": 0}, "notes_on_the_results": {"notes": ["By their coarse meshes of k-points, the list's energies can be several meV off.", "This is the lowest state found from 16 collinear starts. The list's distances and energies, per Fe, are from rougher runs with fewer k-points, on the structure relaxed from parallel spins. With the two compared states relaxed and with the full k-points, the best other state whose large spins aren't parallel lies 8.5 meV per Fe higher. The list leaves out further states, from +147 up."]}}